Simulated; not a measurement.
{"formula": "Sr2Si5N8", "space_group": "Pmn2_1", "property": "Seebeck coefficient against doping and temperature", "of": {"carriers": "holes"}, "method": {"name": "Boltzmann equation at a constant relaxation time, on HSE06's bands with spin–orbit coupling, as our own script fitted them to its levels and r²SCAN's", "program": "The DFT code and BoltzTraP2 26.3.1"}, "notes": ["BoltzTraP2 interpolated the bands from 316 k-points that symmetry leaves distinct, and misses further points near the edges by about 1 meV.", "Each mass is that of one parabolic band with as many holes and the same conductivity or Seebeck coefficient.", "The values without an axis are for grains of all orientations side by side.", "While one sign of carrier conducts, the coefficient depends on how the relaxation time changes with energy, and not on its length. The second set of values has scattering in proportion to the density of states, which in doped crystals missed measurements by more, nearly always falling short, and sometimes had the wrong sign.", "The highest power factor is sought among the dopings of 10¹⁷ to 10²¹ per cm³ that give the coefficient the carriers' own sign, and leave the Fermi level within 0.5 eV of the gap.", "Doping only moves the Fermi level in the static crystal's bands, which is crude at 10²¹ per cm³. Phonon drag and polarons are left out, and whether the crystal can be so doped or so heated isn't calculated.", "The remaining notes are on the crystal's structure and ground state.", "The gap in r²SCAN is typically 20 to 30% too narrow, by our tests."], "caution": "Some of these results are doubtful; see the notes after them.", "structure": {"cell": {"a": 5.707, "b": 6.834, "c": 9.331}, "sites": [["Sr", "2a", 0, 0.117, 0], ["Sr", "2a", 0, 0.1285, 0.3682], ["Si", "2a", 0, 0.5801, 0.9071], ["Si", "2a", 0, 0.5982, 0.4663], ["Si", "2a", 0, 0.9453, 0.6907], ["Si", "4b", 0.2482, 0.6672, 0.1854], ["N", "2a", 0, 0.414, 0.5951], ["N", "2a", 0, 0.5746, 0.0965], ["N", "2a", 0, 0.8093, 0.8462], ["N", "2a", 0, 0.8255, 0.5299], ["N", "4b", 0.2473, 0.0872, 0.6964], ["N", "4b", 0.2494, 0.5559, 0.3573]], "relaxed_in": "r²SCAN", "starting_structure": "a calculated one from the Materials Project"}, "values": {"net_doping_per_cm3": [1e+18, 1e+19, 1e+20, 1e+21], "seebeck_coefficient_microvolt_per_K": {"300 K": [619, 421, 230, 75], "600 K": [708, 510, 313, 134], "900 K": [757, 559, 361, 172]}, "seebeck_coefficient_with_scattering_by_density_of_states_microvolt_per_K": {"300 K": [556, 359, 177, 33], "600 K": [649, 451, 256, 80], "900 K": [702, 504, 307, 121]}, "seebeck_coefficient_by_axis_microvolt_per_K": {"a": {"300 K": [630, 432, 240, 76], "600 K": [711, 512, 315, 130], "900 K": [756, 558, 360, 169]}, "b": {"300 K": [598, 400, 210, 74], "600 K": [705, 507, 313, 149], "900 K": [767, 569, 372, 188]}, "c": {"300 K": [617, 420, 230, 73], "600 K": [700, 502, 305, 119], "900 K": [740, 542, 344, 150]}}, "conductivity_over_relaxation_time_1e18_per_ohm_m_s": {"300 K": [0.017, 0.17, 1.6, 13], "600 K": [0.013, 0.13, 1.3, 11], "900 K": [0.011, 0.11, 1.1, 9.5]}, "conductivity_over_relaxation_time_by_axis_1e18_per_ohm_m_s": {"a": {"300 K": [0.028, 0.28, 2.8, 25], "600 K": [0.024, 0.24, 2.4, 21], "900 K": [0.02, 0.19, 1.9, 17]}, "b": {"300 K": [0.015, 0.15, 1.4, 9.5], "600 K": [0.011, 0.11, 1.1, 8.9], "900 K": [0.0091, 0.091, 0.9, 8.1]}, "c": {"300 K": [0.0067, 0.067, 0.65, 5.3], "600 K": [0.0053, 0.053, 0.52, 4.3], "900 K": [0.0041, 0.041, 0.4, 3.4]}}, "fermi_level_below_the_valence_band_top_eV": {"300 K": [-0.12, -0.06, 0.01, 0.12], "600 K": [-0.3, -0.18, -0.06, 0.09], "900 K": [-0.51, -0.33, -0.15, 0.05]}, "conductivity_mass_in_electron_masses": {"300 K": [1.7, 1.7, 1.8, 2.1], "600 K": [2.1, 2.1, 2.1, 2.5], "900 K": [2.6, 2.6, 2.6, 3.0]}, "seebeck_mass_in_electron_masses": {"300 K": [2.6, 2.6, 2.7, 2.6], "600 K": [2.6, 2.6, 2.6, 2.6], "900 K": [2.6, 2.6, 2.6, 2.5]}, "highest_power_factor_over_relaxation_time_1e10_W_per_m_K2_s": {"300 K": 9.9, "600 K": 21, "900 K": 28}, "doping_at_that_power_factor_per_cm3": {"300 K": 3e+20, "600 K": 6e+20, "900 K": 1e+21}, "seebeck_coefficient_at_that_power_factor_microvolt_per_K": {"300 K": 151, "600 K": 166, "900 K": 175}, "gap_of_these_bands_eV": 4.46}, "ground_state": {"method": "r²SCAN", "program": "dft", "energy_above_hull_meV_per_atom": 0, "magnetic_order": "none"}, "notes_on_the_results": {"notes": ["The bands are r²SCAN's, corrected by a fit to HSE06's own levels at 48 k-points. Near the edges the fit misses a point that is left out of it by about 19 meV, on average.", "The bands have a gap of 4.46 eV, against a gap of 3.73 eV in r²SCAN with spin–orbit coupling.", "Within 0.3 eV of their top, the valence bands have maxima at a point near k = (0, 0.18, 0) (2 valleys), at the zone-boundary point k = (0, 0, 0.5) (one valley, 0.10 eV lower) and at the zone-boundary point k = (0.5, 0, 0) (one valley, with one spin, 0.24 eV lower). Here k is in the reciprocal axes of the conventional cell. Near the conduction band's bottom the fit misses one of HSE06's own levels by 38 meV. Valleys with a barrier of under 15 meV between them count as one. Where the coupling parts the spins, a valley that is named for a point may lie beside it."], "on_the_method": {"known_error": "In our only tests with gaps over 1 eV in r²SCAN, on three oxides and TiCoSb, whose gaps reach 2.2 eV, it fell short of all 14 measured coefficients, typically by a third."}}, "run_times": {"this_property": ["r²SCAN+SOC single point with band energies, 8 runs (30 atoms, 36 k-points): from 31 s (bands at 6 k-points) to 2.0 min (bands at 74 k-points) on 16 vCPUs (AMD EPYC), summing to 10 min.", "Gaussian-process model of a hybrid's correction to the bands, 4 runs: 2 to 7 s each on 4 vCPUs (AMD EPYC), summing to 16 s.", "HSE06+SOC single point with band energies, 4 runs (30 atoms, 12 k-points, light settings): from 3.3 min (bands at 9 k-points) to 4.4 min (bands at 12 k-points) on 32 vCPUs (AMD EPYC), summing to 16 min.", "BoltzTraP2, band interpolation and Boltzmann transport (30 atoms, 26 bands, 316 irreducible k-points): 14 s on 4 vCPUs (AMD EPYC).", "BoltzTraP2, band interpolation and search for valleys (30 atoms, 26 bands, 316 irreducible k-points): 10 s on 4 vCPUs (AMD EPYC).", "Together these used 11 vCPU-hours."]}}